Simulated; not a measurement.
{"series": "Crystals of M2(C7H17N2O)2(OiPr)6 (C7H17N2O is CN(C)CC([O-])CN(C)C; OiPr is CC(C)[O-])", "what_changes": "the metal M, or the crystal's form", "about": "These values are gathered from the members' own records, and the series may have further members that aren't given here. A pair of members is compared in the methods that have both. The methods disagree on it if two put it in opposite orders, each by more than any stated margin, and it's otherwise too close to tell if one is within that margin. Signs are counted likewise. A percentage is null where the mean size is within the margin. Agreement between methods doesn't show that they're right.", "quantities": [{"quantity": "the static energy of sublimation, in kJ/mol", "methods_and_checks": ["Plane-wave PAW DFT in VASP 6.6.1, at 520 eV, without spin–orbit coupling. rev-vdW-DF2 relaxed the crystal, with its cell and in its starting symmetry unless a mode at Γ proved clearly unstable, and the free molecule. r²SCAN-D4, r²SCAN+rVV10 and, in all but the dearest crystals, PBE0-D4 are single points on those structures. The compound is taken to stay this crystal and to evaporate whole: melting, other crystal forms, the loss of a ligand and decomposition weren't calculated, so a value doesn't show that it can be sublimed. In a check against measurements, rev-vdW-DF2 met our marks for enthalpies and temperatures, but missed our mark for changes between like compounds. They're mostly halides, carbonyls, cyclopentadienyls and β-diketonates, with no amide or alkoxide. Some vibrations, single points and gases' shapes were redone after its first scores. On 69 measured crystals the enthalpy's mean error was 13% in rev-vdW-DF2, 13% in r²SCAN-D4, 19% in r²SCAN+rVV10 and 11% in PBE0-D4, with biases of +8%, +3%, +17% and +3%. Part of that is the measurements', as two of one compound differ by 13% on average, in the 39 that have several. In rev-vdW-DF2 the change between 92 like pairs was off by 14 kJ/mol (81% of its mean size), with the right sign in 40 of the 53 changes of 10 kJ/mol or more. On 29, the kelvins at which a measured pressure is reached were off by 8%, 12%, 8% and 12%, in that order of methods, and the pressures by a mean 1.0, 1.6, 1.0 and 1.7 powers of ten. For the 16 metal-organics, hypothetical packings included, log10 of the calculated pressure over the measured one averaged +1.2, +1.9, +0.1 and +2.4, and 9 M(acac)3's entropies of sublimation were 12 to 20% too high, which r²SCAN+rVV10's high enthalpies offset. Hypothetical packings were off by 24% in 25 enthalpies and 15% in 6 temperatures, in rev-vdW-DF2. The worst temperature, ZrBr4's, was off by -44%."], "members": [{"member": "Ti2(C7H17N2O)2(OiPr)6 in C2/c, hypothetical, packed as its analogue in COD 7027343", "note": "In the gas Ti–N is over 6% from the crystal's length, so the molecule's own bonding changes as it leaves.", "rev-vdW-DF2": 159.5, "r²SCAN-D4": 132.4, "r²SCAN+rVV10": 167.3}, {"member": "Zr2(C7H17N2O)2(OiPr)6 in C2/c, COD 7027343", "rev-vdW-DF2": 185.2, "r²SCAN-D4": 159.6, "r²SCAN+rVV10": 195.5}, {"member": "Hf2(C7H17N2O)2(OiPr)6 in C2/c, hypothetical, packed as its analogue in COD 7027343", "rev-vdW-DF2": 185.1, "r²SCAN-D4": 158.8, "r²SCAN+rVV10": 195.5}], "agreement": {"margin": 2.0, "all methods": {"on_each_member's_sign": {"agree": 3, "disagree": 0}, "on_each_pair's_order": {"agree": 2, "disagree": 0, "too_close_to_tell": 1}}, "r²SCAN-D4 against rev-vdW-DF2": {"on_each_member's_sign": {"agree": 3, "disagree": 0}, "on_each_pair's_order": {"agree": 2, "disagree": 0, "too_close_to_tell": 1}, "mean_difference": -26.3, "mean_absolute_difference_as_percent_of_the_mean_size": 14.9, "mean_absolute_difference_in_changes_between_members_as_percent_of_their_mean_size": 5.8}, "r²SCAN+rVV10 against rev-vdW-DF2": {"on_each_member's_sign": {"agree": 3, "disagree": 0}, "on_each_pair's_order": {"agree": 2, "disagree": 0, "too_close_to_tell": 1}, "mean_difference": 9.5, "mean_absolute_difference_as_percent_of_the_mean_size": 5.4, "mean_absolute_difference_in_changes_between_members_as_percent_of_their_mean_size": 10.1}}}]}